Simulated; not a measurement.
{"title": "PH₃(g) + Cl* → PH₂* + HCl(g), at a surface Ge atom next to Ge on Cl-covered Si(001)-2×1", "sort": "exchange with a surface group", "process": "epitaxy on Si from the vapour, or its doping, pretreatment or contamination", "equation": "PH₃(g) + Cl* → PH₂* + HCl(g)", "surface": "Cl-covered Si(001)-2×1: rows of dimers, eight to a cell. Each dangling bond bears Cl. The site is the two atoms of one dimer (Ge and Ge), which each bear Cl. The step takes place at the first of those two atoms. In the equation, * marks a group on the surface.", "molecules": ["phosphine"], "series": [{"series": "exchange with a surface group, as the reaction changes (crystal: Si; face: (001)-2×1; cover of the other sites: Cl; at a surface Ge atom next to Ge)", "what_changes": "the reaction", "here": "PH₃(g) + Cl* → PH₂* + HCl(g)"}, {"series": "exchange with a surface group, as the site's atoms change (reaction: PH₃(g) + Cl* → PH₂* + HCl(g); crystal: Si; face: (001)-2×1; cover of the other sites: Cl)", "what_changes": "the site's atoms", "here": "at a surface Ge atom next to Ge"}], "method": {"slab": "The slab has 7 atomic layers, and was built at the bulk's r²SCAN+rVV10 lattice constants. Its lowest two layers are held, as is the underside's ending of H. The top's reconstruction and cover were chosen, and weren't tested against others. For this record DFT relaxed all but the 64 held atoms of the slab's 160 (Ge₂Si₁₁₀H₃₂Cl₁₆), in a periodic cell of 15.37 by 15.37 Å at 90° (2.36 nm²) that is 27.5 Å high.", "dft": "Plane-wave PAW DFT in our DFT code, with a cutoff of 510 eV (around which the plane waves fade out), the single k-point (0.25, 0.25), Gaussian smearing of 0.02 eV and a dipole correction. Each gas is one molecule in a box, at the same cutoff. Structures were converged on r²SCAN+rVV10's own forces, to 0.03 eV/Å unless a doubt says otherwise, by our optimiser, in which a learned potential only chooses the next point. Each energy is then a single point with a search for lower electronic states, magnetic ones included. The values in HSE06-D3(BJ), rev-vdW-DF2, RPBE and ωB97M-V are such single points on r²SCAN+rVV10's structures, and not those methods' own minima or saddles. RPBE has no dispersion term, so can put a state that dispersion binds, as it does a large adsorbed molecule, far too high.", "search": "Paths were searched with the potential PET-MAD (PET-MAD-S 1.6, learned from r²SCAN without spin), with D3(BJ) added. From 1 choice of reacting atoms it relaxed 98 poses with the bonds half made, tried to climb from 4 of them to saddles, and drove the bonds from 10 other starts, and found 14 paths, repeats included. 3 of the lowest paths were then tried in DFT. The record gives one that runs downhill from the gas if there is one, and otherwise the lowest, preferring those without side reactions. Each saddle has a negative curvature in DFT, and was followed down on both sides. A lower path, or another reaction altogether, may exist. Any barrier between the gas and the path's start wasn't searched for in DFT.", "zero_point_terms": "They are harmonic, from the vibrations of 9 atoms at and around the reacting bonds, with all the others held. Each is for r²SCAN+rVV10's own states, and needn't suit a method whose value is between others.", "warnings": "The optimiser's points go through the program's interface for dynamics, which can warn of a trajectory's energy whenever the search jumps to an unrelated structure. A real change of electronic state at a given structure shows against its single point, and is then listed as a doubt."}, "known_errors": ["This sort of step hasn't been checked against measurements. Where 17 of our saddles' energies from the gas were set against experiments, mostly for small molecules on silicon and metals, r²SCAN+rVV10 was off by 0.38 eV on average (70% of their mean size), and too low in 16. On the same structures the error was 0.30 eV (55%) in rev-vdW-DF2, 0.28 eV (51%) in RPBE.", "In 94 random steps of this kind, a second search with two to four times the tries found a path more than 0.1 eV lower, or one with no barrier, in 6, where barriers averaged 1.0 eV. Six slower ones hadn't ended, and neither search can find a mechanism that wasn't among its routes.", "On our structures, mostly of non-metals, VASP's single points repeated 133 of r²SCAN+rVV10's barriers to 0.008 eV on average (1% of their mean size), and 159 reaction energies to 0.012 eV (1%). A finer k-mesh moved such values by under 0.01 eV on average (under 1%), and by 0.17 eV at most.", "Energies are electronic ones, extrapolated to no smearing, with no zero-point, thermal or entropy terms and no spin–orbit coupling. They hold for this slab and coverage, and the slab's size wasn't varied for this case."], "doubts": ["Some of these results are doubtful; see the notes after them."], "reacting_bonds": {"site_and_mechanism": "the two bonds swap partners", "bonds_to_form": ["P161–Ge11", "H162–Cl159"], "bonds_to_break": ["P161–H162", "Ge11–Cl159"]}, "outcome": "Two saddles were found on the path.", "values": [{"quantity": "barrier", "definition": "The energy of saddle 2 less that of the path's start. It's the path's largest rise from a minimum to a later saddle.", "eV": {"r²SCAN+rVV10": 0.66, "HSE06-D3(BJ)": 0.61, "rev-vdW-DF2": 0.67, "RPBE": 1.42, "ωB97M-V": 0.81}, "agreement": "The slab's 4 methods with dispersion span 0.20 eV, or 30% of r²SCAN+rVV10's value.", "zero_point_term_to_add_eV": {"r²SCAN+rVV10": -0.06}}, {"quantity": "saddle's energy from the gas", "definition": "The energy of saddle 2 less that of the reactants apart. It's negative where the saddle lies below the gas's level.", "eV": {"r²SCAN+rVV10": 0.53, "HSE06-D3(BJ)": 0.43, "rev-vdW-DF2": 0.54, "RPBE": 1.48, "ωB97M-V": 0.66}, "agreement": "The slab's 4 methods with dispersion agree on the sign, and span 0.23 eV, or 43% of r²SCAN+rVV10's value. RPBE, without dispersion, has the same sign as r²SCAN+rVV10.", "zero_point_term_to_add_eV": {"r²SCAN+rVV10": -0.03}}, {"quantity": "reverse barrier, out of an earlier well", "definition": "The energy of saddle 1 less that of intermediate 1. It's the largest such rise on the way back from the path's end. Intermediate 1 comes before the step's own change is complete, and from the path's end back to it the largest rise is only 0.10 eV in r²SCAN+rVV10.", "eV": {"r²SCAN+rVV10": 0.26, "HSE06-D3(BJ)": 0.31, "rev-vdW-DF2": 0.22, "RPBE": 0.13, "ωB97M-V": 0.36}, "agreement": "The slab's 4 methods with dispersion span 0.14 eV, or 54% of r²SCAN+rVV10's value.", "zero_point_term_to_add_eV": {"r²SCAN+rVV10": -0.02}}, {"quantity": "largest rise", "definition": "Each method's own largest rise from one state to a later one, between the reactants and the products, among the states that it calculated. In r²SCAN+rVV10 it's from the path's start to saddle 2.", "eV": {"r²SCAN+rVV10": 0.66, "HSE06-D3(BJ)": 0.61, "rev-vdW-DF2": 0.67, "RPBE": 1.48, "ωB97M-V": 0.81}, "agreement": "The slab's 4 methods with dispersion span 0.20 eV, or 30% of r²SCAN+rVV10's value.", "zero_point_term_to_add_eV": {"r²SCAN+rVV10": -0.06}}, {"quantity": "adsorption energy", "definition": "The energy of the path's start less that of the reactants apart. It's negative where the gas binds, before it reacts. Only places near the reacting sites were searched.", "eV": {"r²SCAN+rVV10": -0.13, "HSE06-D3(BJ)": -0.17, "rev-vdW-DF2": -0.13, "RPBE": 0.06, "ωB97M-V": -0.15}, "agreement": "The slab's 4 methods with dispersion agree on the sign, and span 0.04 eV, or 31% of r²SCAN+rVV10's value. RPBE, without dispersion, has the opposite sign to r²SCAN+rVV10.", "zero_point_term_to_add_eV": {"r²SCAN+rVV10": 0.03}}, {"quantity": "reaction energy", "definition": "The energy of the products apart less that of the reactants apart. It's negative where the step releases energy. The surface after was relaxed from this path's end, and may not be in its lowest form.", "eV": {"r²SCAN+rVV10": 0.17, "HSE06-D3(BJ)": 0.07, "rev-vdW-DF2": 0.15, "RPBE": 0.27, "ωB97M-V": 0.14}, "agreement": "The slab's 4 methods with dispersion agree on the sign, and span 0.10 eV, or 59% of r²SCAN+rVV10's value. RPBE, without dispersion, has the same sign as r²SCAN+rVV10.", "zero_point_term_to_add_eV": {"r²SCAN+rVV10": -0.01}}, {"quantity": "reaction energy before anything leaves", "definition": "The energy of the path's end less that of the reactants apart.", "eV": {"r²SCAN+rVV10": 0.43, "HSE06-D3(BJ)": 0.33, "rev-vdW-DF2": 0.46, "RPBE": 1.34, "ωB97M-V": 0.39}, "agreement": "The slab's 4 methods with dispersion agree on the sign, and span 0.13 eV, or 30% of r²SCAN+rVV10's value. RPBE, without dispersion, has the same sign as r²SCAN+rVV10.", "zero_point_term_to_add_eV": {"r²SCAN+rVV10": 0.04}}, {"quantity": "desorption energy of what leaves", "definition": "The energy of the products apart less that of the path's end. It includes the surface's relaxation afterwards, and no barrier to it was searched for.", "eV": {"r²SCAN+rVV10": -0.25, "HSE06-D3(BJ)": -0.26, "rev-vdW-DF2": -0.31, "RPBE": -1.07, "ωB97M-V": -0.25}, "agreement": "The slab's 4 methods with dispersion agree on the sign, and span 0.06 eV, or 24% of r²SCAN+rVV10's value. RPBE, without dispersion, has the same sign as r²SCAN+rVV10.", "zero_point_term_to_add_eV": {"r²SCAN+rVV10": -0.05}}], "rate_constants": {"about": "log₁₀ of rates in s⁻¹ over one saddle at one site, by harmonic transition-state theory. Each takes its method's energies, and r²SCAN+rVV10's quantum vibrations of the atoms that the zero-point terms cover, with those under 50 cm⁻¹ raised to that. The spread is that of the methods with dispersion. It isn't the whole error, since tunnelling, other paths, anharmonic motion and the other atoms' entropy are left out. None is given where a barrier is too low for the theory, or from a molecule that the method binds by under 3kT. They haven't been checked against measurements, and aren't rates of growth or etching.", "tables": [{"of": "From the gas over saddle 2. It's for a free site and an ideal gas at 1 Torr, and holds while adsorbed molecules mostly desorb again. None is given where they would mostly fill the site.", "rates": [{"celsius": 400, "log10_per_second": {"r²SCAN+rVV10": -1.8, "HSE06-D3(BJ)": -1.1, "rev-vdW-DF2": -1.9, "RPBE": -9.0, "ωB97M-V": -2.8}, "spread_in_decades": 1.7}, {"celsius": 600, "log10_per_second": {"r²SCAN+rVV10": -0.8, "HSE06-D3(BJ)": -0.3, "rev-vdW-DF2": -0.9, "RPBE": -6.3, "ωB97M-V": -1.6}, "spread_in_decades": 1.3}, {"celsius": 800, "log10_per_second": {"r²SCAN+rVV10": -0.1, "HSE06-D3(BJ)": 0.3, "rev-vdW-DF2": -0.2, "RPBE": -4.6, "ωB97M-V": -0.7}, "spread_in_decades": 1.0}, {"celsius": 1000, "log10_per_second": {"r²SCAN+rVV10": 0.4, "HSE06-D3(BJ)": 0.8, "rev-vdW-DF2": 0.3, "RPBE": -3.4, "ωB97M-V": -0.1}, "spread_in_decades": 0.9}]}]}, "notes": ["Where two minima follow each other on the path, the saddle between them wasn't located. They can differ in conformation or in bonding."], "states": {"about": "All of these are r²SCAN+rVV10's, unless a key names another method. An atom's number is its place in the cell, and a bonded neighbour is any atom within about 1.3 times the sum of the covalent radii, which at a saddle can be a mere contact. Energies count from the surface before the step, with any arriving gas far away. An imaginary wavenumber is from DFT's curvature along a direction that the optimiser's model gave, so its size is a lower limit. Stiff vibrations are the harmonic ones above 1300 cm⁻¹, of the atoms around the reacting bonds alone. Bader's charges are left out where their basins were doubtful, and on a slab with covalent bonds between like atoms, where their signs can mislead. Löwdin's are on another scale, and are too positive by the electrons that their orbitals miss, as their mean shows. A slab's gap and edges are those of the whole thin slab at its k-points, surface states and underside included, so they aren't the material's own. Those points omit Γ, so they can overstate even the slab's gap, and serve only to compare states. Where a molecule has no bound empty level, its LUMO is a state of its box. The dipole is the whole cell's, and is positive where its positive end is on top.", "in_order": [{"state": "the surface before the step", "is": "a minimum", "lengths_Å": {"Ge11–Cl159": 2.16}, "bonded_neighbours_Å": {"Ge11": "Cl159 2.16, Si23 2.40, Si27 2.40, Ge12 2.50", "Cl159": "Ge11 2.16"}, "loewdin_charges_e": {"Ge11": 0.28, "Cl159": -0.21, "mean of all atoms": 0.04}, "gap_eV": {"r²SCAN+rVV10": 1.85, "HSE06-D3(BJ)": 2.32}, "band_edges_from_the_vacuum_eV": {"r²SCAN+rVV10": {"highest_filled": -6.45, "lowest_empty": -4.6}, "HSE06-D3(BJ)": {"highest_filled": -6.78, "lowest_empty": -4.47}}, "dipole_e_Å": -1.29}, {"state": "the arriving gas", "is": "a molecule of PH₃", "lengths_Å": {"P161–H162": 1.42}, "stiff_vibrations_per_cm": [2395, 2403, 2405], "bonded_neighbours_Å": {"P161": "H162 1.42, H163 1.42, H164 1.42", "H162": "P161 1.42"}, "loewdin_charges_e": {"P161": 0.06, "H162": 0.04, "mean of all atoms": 0.05}, "homo_lumo_gap_eV": {"r²SCAN+rVV10": 6.77, "HSE06-D3(BJ)": 6.92}}, {"state": "the path's start", "is": "a minimum", "energy_eV": -0.13, "lengths_Å": {"P161–Ge11": 5.37, "H162–Cl159": 3.31, "P161–H162": 1.42, "Ge11–Cl159": 2.16}, "stiff_vibrations_per_cm": [2391, 2402, 2408], "bonded_neighbours_Å": {"Ge11": "Cl159 2.16, Si23 2.39, Si27 2.40, Ge12 2.50", "Cl159": "Ge11 2.16", "P161": "H162 1.42, H164 1.42, H163 1.42", "H162": "P161 1.42"}, "loewdin_charges_e": {"Ge11": 0.27, "Cl159": -0.22, "P161": 0.05, "H162": 0.04, "mean of all atoms": 0.04}, "gap_eV": {"r²SCAN+rVV10": 1.85, "HSE06-D3(BJ)": 2.32}, "dipole_e_Å": -1.26}, {"state": "saddle 1", "is": "a saddle", "energy_eV": 0.29, "lengths_Å": {"P161–Ge11": 2.57, "H162–Cl159": 3.38, "P161–H162": 1.41, "Ge11–Cl159": 2.41}, "angles_deg": {"H162–P161–Ge11": 109, "Cl159–Ge11–P161": 75, "P161–H162–Cl159": 63, "Ge11–Cl159–H162": 67}, "imaginary_wavenumber_per_cm": 46, "stiff_vibrations_per_cm": [2454, 2487, 2513], "bonded_neighbours_Å": {"Ge11": "Si23 2.39, Si27 2.41, Cl159 2.41, Ge12 2.56, P161 2.57", "Cl159": "Ge11 2.41", "P161": "H164 1.40, H162 1.41, H163 1.41, Ge11 2.57", "H162": "P161 1.41"}, "loewdin_charges_e": {"Ge11": 0.21, "Cl159": -0.4, "P161": 0.39, "H162": 0.08, "mean of all atoms": 0.04}, "gap_eV": {"r²SCAN+rVV10": 1.66, "HSE06-D3(BJ)": 2.1}, "dipole_e_Å": -0.81}, {"state": "intermediate 1", "is": "a minimum", "energy_eV": 0.03, "lengths_Å": {"P161–Ge11": 2.36, "H162–Cl159": 2.95, "P161–H162": 1.4, "Ge11–Cl159": 3.23}, "stiff_vibrations_per_cm": [2460, 2499, 2520], "bonded_neighbours_Å": {"Ge11": "P161 2.36, Si27 2.37, Si23 2.38, Ge12 2.47", "Cl159": "Si27 2.56", "P161": "H164 1.40, H162 1.40, H163 1.41, Ge11 2.36", "H162": "P161 1.40"}, "loewdin_charges_e": {"Ge11": 0.04, "Cl159": -0.46, "P161": 0.52, "H162": 0.1, "mean of all atoms": 0.04}, "gap_eV": {"r²SCAN+rVV10": 1.78, "HSE06-D3(BJ)": 2.24}, "dipole_e_Å": -0.75, "other_bonds_since_the_reactants": "Si27–Cl159 formed"}, {"state": "intermediate 2", "is": "a minimum", "energy_eV": 0.03, "lengths_Å": {"P161–Ge11": 2.36, "H162–Cl159": 2.91, "P161–H162": 1.4, "Ge11–Cl159": 3.22}, "other_bonds_since_the_reactants": "Si27–Cl159 formed"}, {"state": "saddle 2", "is": "a saddle", "energy_eV": 0.53, "lengths_Å": {"P161–Ge11": 2.33, "H162–Cl159": 1.57, "P161–H162": 1.65, "Ge11–Cl159": 3.66}, "angles_deg": {"H162–P161–Ge11": 95, "Cl159–Ge11–P161": 58, "P161–H162–Cl159": 155, "Ge11–Cl159–H162": 52}, "imaginary_wavenumber_per_cm": 411, "stiff_vibrations_per_cm": [2438, 2469], "bonded_neighbours_Å": {"Ge11": "P161 2.33, Si23 2.39, Si27 2.40, Ge12 2.48", "Cl159": "H162 1.57", "P161": "H164 1.41, H163 1.41, H162 1.65, Ge11 2.33", "H162": "Cl159 1.57, P161 1.65"}, "loewdin_charges_e": {"Ge11": 0.02, "Cl159": -0.34, "P161": 0.27, "H162": 0.15, "mean of all atoms": 0.04}, "gap_eV": {"r²SCAN+rVV10": 1.85, "HSE06-D3(BJ)": 2.32}, "dipole_e_Å": -0.9}, {"state": "the path's end", "is": "a minimum", "energy_eV": 0.43, "lengths_Å": {"P161–Ge11": 2.33, "H162–Cl159": 1.32, "P161–H162": 2.11, "Ge11–Cl159": 3.75}, "stiff_vibrations_per_cm": [2385, 2402, 2421], "bonded_neighbours_Å": {"Ge11": "P161 2.33, Si23 2.40, Si27 2.41, Ge12 2.48", "Cl159": "H162 1.32", "P161": "H164 1.42, H163 1.42, Ge11 2.33", "H162": "Cl159 1.32"}, "loewdin_charges_e": {"Ge11": 0.04, "Cl159": -0.18, "P161": 0.07, "H162": 0.22, "mean of all atoms": 0.04}, "gap_eV": {"r²SCAN+rVV10": 1.86, "HSE06-D3(BJ)": 2.32}, "dipole_e_Å": -1.05}, {"state": "the surface after the step", "is": "a minimum", "lengths_Å": {"P161–Ge11": 2.33}, "stiff_vibrations_per_cm": [2381, 2389], "bonded_neighbours_Å": {"Ge11": "P161 2.33, Si23 2.40, Si27 2.40, Ge12 2.50", "P161": "H163 1.42, H164 1.42, Ge11 2.33"}, "loewdin_charges_e": {"Ge11": 0.05, "P161": 0.06, "mean of all atoms": 0.04}, "gap_eV": {"r²SCAN+rVV10": 1.85, "HSE06-D3(BJ)": 2.32}, "band_edges_from_the_vacuum_eV": {"r²SCAN+rVV10": {"highest_filled": -6.32, "lowest_empty": -4.47}, "HSE06-D3(BJ)": {"highest_filled": -6.65, "lowest_empty": -4.33}}, "dipole_e_Å": -1.11}, {"state": "the leaving gas", "is": "a molecule of HCl", "lengths_Å": {"H162–Cl159": 1.28}, "stiff_vibrations_per_cm": [2974], "bonded_neighbours_Å": {"Cl159": "H162 1.28", "H162": "Cl159 1.28"}, "loewdin_charges_e": {"Cl159": -0.19, "H162": 0.28, "mean of all atoms": 0.05}, "homo_lumo_gap_eV": {"r²SCAN+rVV10": 7.77, "HSE06-D3(BJ)": 8.29}}]}, "structures": {"about": "Positions in Å of the reacting groups and the atoms that hold them, with the vacuum along +z. The slab is periodic in its plane, so two bonded atoms may be printed a cell apart. The minima and saddles are r²SCAN+rVV10's.", "the path's start": "Ge11 8.36 7.69 15.00; Ge12 10.86 7.69 15.00; Si23 7.77 5.72 13.76; Si27 7.77 9.65 13.76; Cl159 7.62 7.68 17.03; P161 9.51 5.89 19.93; H162 9.44 7.30 19.77; H163 9.27 5.96 21.33; H164 8.13 5.71 19.63", "saddle 1": "Ge11 8.27 7.67 15.06; Ge12 10.83 7.71 14.96; Si23 7.77 5.72 13.77; Si27 7.81 9.64 13.74; Cl159 6.11 8.20 15.99; P161 8.43 7.07 17.56; H162 8.58 8.25 18.30; H163 9.40 6.23 18.14; H164 7.23 6.56 18.06", "saddle 2": "Ge11 8.44 7.66 15.01; Ge12 10.92 7.68 14.95; Si23 7.78 5.72 13.77; Si27 7.77 9.65 13.86; Cl159 5.68 9.80 16.10; P161 7.76 7.73 17.23; H162 6.55 8.82 16.96; H163 8.92 8.09 17.94; H164 7.56 6.41 17.65", "the path's end": "Ge11 8.43 7.65 15.08; Ge12 10.91 7.68 14.94; Si23 7.79 5.74 13.77; Si27 7.78 9.63 13.89; Cl159 5.68 9.64 16.66; P161 7.92 7.41 17.34; H162 6.12 8.47 17.08; H163 8.72 8.51 17.75; H164 8.90 6.42 17.60"}, "notes_on_the_results": {"doubts": ["The products apart lie below the path's end, so the surface or the molecule has rearranged, and the desorption energy is no plain binding energy."]}, "run_times": ["relaxations with the learned potential PET-MAD and D3(BJ) (160 atoms): 29 s on 8 vCPUs (AMD EPYC).", "search for the step's paths with the learned potential PET-MAD and D3(BJ) (164 atoms): 2,954 s on 16 vCPUs (AMD EPYC).", "r²SCAN+rVV10 relaxation in our DFT code, with the learned potential PET-MAD choosing the steps, 4 runs (160 to 164 atoms): 53 to 170 s each on 16 vCPUs (AMD EPYC).", "r²SCAN+rVV10 single point in our DFT code, with a search for lower electronic states, 10 runs (160 to 164 atoms): 117 to 825 s each on 16 vCPUs (AMD EPYC, Intel Xeon).", "r²SCAN+rVV10 relaxation of a molecule in our DFT code, with the learned potential PET-MAD choosing the steps, 3 runs (2 to 4 atoms): 12 to 22 s each on 8 vCPUs (AMD EPYC, Intel Xeon).", "r²SCAN+rVV10 single point of a molecule in our DFT code, with a search for lower electronic states, 2 runs (2 to 4 atoms): 16 to 17 s each on 8 vCPUs (AMD EPYC).", "r²SCAN+rVV10 search for saddles and their ends in our DFT code, with the learned potential PET-MAD choosing the steps (164 atoms): 5,236 s on 16 vCPUs (Intel Xeon).", "rev-vdW-DF2 single point of a molecule in our DFT code, with a search for lower electronic states, 2 runs (2 to 4 atoms): 9 to 50 s each on 8 vCPUs (AMD EPYC, Intel Xeon).", "RPBE single point of a molecule in our DFT code, with a search for lower electronic states, 2 runs (2 to 4 atoms): 6 to 28 s each on 8 vCPUs (AMD EPYC, Intel Xeon).", "HSE06-D3(BJ) single point of a molecule in our DFT code, with a search for lower electronic states, 2 runs (2 to 4 atoms): 10 to 37 s each on 8 vCPUs (AMD EPYC, Intel Xeon).", "ωB97M-V single point of a molecule in our DFT code, with a search for lower electronic states, 2 runs (2 to 4 atoms): 29 to 94 s each on 8 vCPUs (AMD EPYC, Intel Xeon).", "rev-vdW-DF2 single point in our DFT code, with a search for lower electronic states, 2 runs (160 to 164 atoms): 111 to 179 s each on 16 vCPUs (AMD EPYC, AMD EPYC 9755).", "RPBE single point in our DFT code, with a search for lower electronic states, 2 runs (160 to 164 atoms): 87 to 252 s each on 16 vCPUs (AMD EPYC, Intel Xeon).", "HSE06-D3(BJ) single point in our DFT code, with a search for lower electronic states (160 atoms): 21 s on one H200.", "ωB97M-V single point in our DFT code, with a search for lower electronic states (160 atoms): 74 s on one H200.", "rev-vdW-DF2 single points on 5 structures in our DFT code, with a search for lower electronic states (164 atoms): 537 s on 16 vCPUs (AMD EPYC).", "RPBE single points on 5 structures in our DFT code, with a search for lower electronic states (164 atoms): 648 s on 16 vCPUs (Intel Xeon).", "HSE06-D3(BJ) single points on 5 structures in our DFT code, with a search for lower electronic states (164 atoms): 5,960 s on 16 vCPUs (Intel Xeon).", "a run of our DFT code that needed more memory, 2 runs (162 to 164 atoms): 820 to 1,421 s each on 16 vCPUs (AMD EPYC, Intel Xeon 6975P-C).", "ωB97M-V single points on 5 structures in our DFT code, with a search for lower electronic states (164 atoms): 14,031 s on 32 vCPUs (Intel Xeon).", "r²SCAN+rVV10 force constants by finite differences in our DFT code, 7 runs (160 to 164 atoms): 524 to 2,205 s each on 16 vCPUs (AMD EPYC, Intel Xeon).", "r²SCAN+rVV10 force constants by finite differences in our DFT code, 2 runs (2 to 4 atoms): 36 to 77 s each on 8 vCPUs (AMD EPYC, Intel Xeon).", "HSE06-D3(BJ) single point in our DFT code, with a search for lower electronic states (164 atoms): 1,612 s on 16 vCPUs (AMD EPYC 9755).", "ωB97M-V single point in our DFT code, with a search for lower electronic states (164 atoms): 1,661 s on 32 vCPUs (Intel Xeon)."]}